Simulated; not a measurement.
{"formula": "Sc8Ge3PTe4", "space_group": "R-3m", "property": "Bader charges", "method": {"name": "r²SCAN, with Bader's analysis of the density", "program": "our DFT code", "known_error": "In our tests on over 100 crystals, our DFT code's and VASP's mean charges of an element differed by 0.01 e in the median, and by about 0.3 e at most, in perchlorates, where our DFT code's match a calculation with all the electrons."}, "notes": ["A Bader charge is not an oxidation state: in a salt it's usually smaller, and in an alloy it also counts how the atoms share the space.", "Our own script averages the atoms' charges, and gives any maximum of the density on a bond between two like atoms of a non-metal or metalloid to those atoms.", "Electrons between the atoms, as in an electride, count as an atom's unless the density has a maximum there.", "The values leave out spin–orbit coupling."], "values": {"mean_charges_e": {"Sc": 1.61, "Ge": -1.93, "P": -1.88, "Te": -1.31}, "mean_basin_volumes_Å3": {"Sc": 11.8, "Ge": 31.8, "P": 30.2, "Te": 37.0}}, "structure": {"cell": {"a": 7.983, "c": 20.007}, "sites": [["Sc", "6c", 0, 0, 0.2394], ["Sc", "18h", 0.166, 0.834, 0.5713], ["Ge", "9d", 0.5, 0, 0.5], ["P", "3b", 0, 0, 0.5], ["Te", "3a", 0, 0, 0], ["Te", "9e", 0.5, 0, 0]], "relaxed_in": "r²SCAN", "starting_structure": "a calculated one from the Alexandria database"}, "ground_state": {"method": "r²SCAN", "program": "our DFT code", "energy_above_hull_meV_per_atom": 19, "magnetic_order": "none"}, "run_times": {"this_property": ["Our DFT code, r²SCAN single point with Bader charges (16 atoms, 700 k-points): 26 s on 16 vCPUs (AMD EPYC)."]}}